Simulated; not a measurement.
{"material": "amorphous Si₃₉Sb₁₉Se₃₁Te₁₁", "nominal_atomic_percent": {"Sb": 19.0, "Se": 31.0, "Si": 39.0, "Te": 11.0}, "how_its_cells_were_made": "A learned potential (a NEP) cooled 6 melts of about 100 atoms (starting temperature 1200 K) at 0.7 K/ps, under 0.3 GPa, and another, PET-MAD, annealed them. VASP, in r²SCAN+rVV10 without spin, then relaxed each glass's atoms and volume at 0 K. The melts were cooled under a load, which was chosen to bring six trial glasses near their measured densities. So fast a quench leaves more disorder than a real glass has, and the composition may really crystallise or unmix.", "cell": "Number 4 of 6. One cell's values scatter about the glass's.", "atoms_in_the_cell": {"Sb": 20, "Se": 32, "Si": 40, "Te": 11}, "structure": {"method": "A learned potential's quench, last relaxed in r²SCAN+rVV10 by our DFT code.", "cubic_cell_side_angstrom": 14.388, "positions_angstrom": {"Sb": [[4.94, 10.24, 12.72], [1.83, 11.44, 5.7], [7.93, 3.47, 8.6], [1.88, 4.44, 4.38], [13.84, 3.74, 9.53], [11.77, 1.85, 12.45], [12.87, 1.07, 6.53], [5.23, 3.86, 10.65], [10.84, 13.48, 12.15], [5.76, 9.53, 5.08], [3.66, 5.29, 8.73], [13.66, 4.9, 3.19], [5.12, 9.01, 7.85], [0.71, 12.93, 12.84], [12.29, 2.46, 2.4], [5.77, 13.79, 5.7], [9.61, 4.64, 5.01], [1.97, 2.88, 8.54], [4.23, 11.9, 4.23], [11.23, 7.34, 3.2]], "Se": [[13.85, 8.47, 11.53], [4.51, 6.8, 5.01], [2.74, 11.74, 1.08], [9.94, 10.02, 10.65], [8.72, 13.07, 8.54], [4.76, 1.58, 2.26], [0.96, 8.48, 0.24], [6.37, 12.65, 1.6], [13.47, 11.52, 2.48], [2.73, 5.27, 2.07], [8.94, 7.87, 7.81], [5.52, 3.37, 5.11], [12.6, 7.48, 8.56], [1.09, 6.71, 6.55], [11.93, 8.74, 1.14], [9.08, 8.85, 3.36], [7.87, 14.32, 12.81], [6.55, 5.17, 2.11], [5.84, 1.92, 8.07], [7.89, 11.03, 6.0], [12.97, 11.88, 11.37], [9.02, 2.0, 10.42], [8.25, 1.88, 2.67], [9.08, 6.88, 0.27], [10.65, 13.07, 4.56], [1.85, 8.8, 3.46], [1.53, 9.35, 8.38], [8.3, 3.77, 13.35], [3.17, 7.62, 11.6], [12.62, 8.66, 4.95], [4.65, 8.32, 1.4], [4.28, 14.11, 13.15]], "Si": [[13.34, 7.07, 6.42], [1.15, 12.95, 9.17], [2.36, 11.04, 9.75], [5.93, 13.79, 11.54], [3.51, 7.19, 3.1], [8.52, 4.8, 1.01], [1.15, 1.22, 6.64], [11.22, 12.07, 2.59], [6.3, 3.09, 2.99], [8.16, 11.11, 9.69], [10.09, 0.05, 9.77], [7.58, 9.77, 7.83], [12.28, 0.31, 8.94], [0.01, 12.64, 4.28], [10.18, 10.07, 1.79], [4.41, 1.38, 4.56], [0.32, 7.76, 9.49], [4.75, 12.2, 14.39], [2.41, 10.99, 12.07], [0.77, 4.54, 11.63], [1.85, 6.21, 10.38], [4.38, 13.45, 7.88], [4.56, 11.32, 8.92], [4.89, 0.6, 9.7], [2.13, 13.56, 7.19], [13.26, 12.6, 9.15], [1.48, 8.92, 12.47], [13.51, 1.41, 10.58], [2.09, 1.82, 4.58], [12.61, 12.96, 5.76], [9.85, 3.57, 2.55], [6.05, 11.57, 10.76], [8.76, 5.9, 12.62], [2.42, 3.09, 12.48], [1.15, 0.18, 10.85], [2.66, 9.42, 1.43], [8.17, 12.79, 0.17], [13.38, 2.66, 14.33], [2.99, 1.67, 10.65], [9.15, 7.9, 10.07]], "Te": [[13.54, 5.09, 13.53], [10.21, 13.94, 1.16], [8.93, 10.46, 14.01], [12.33, 11.06, 7.41], [12.41, 4.72, 5.76], [0.86, 0.26, 3.01], [10.68, 6.1, 10.97], [9.31, 2.24, 6.42], [7.04, 7.23, 11.31], [1.4, 1.86, 0.07], [4.4, 4.36, 13.28]]}}, "density": {"method": "The volume that VASP's r²SCAN+rVV10 gave after the learned potential's quench.", "known_error": "It was about 4% under the measured density in 32 chalcogenide glasses and films.", "g_per_cm3": 4.18}, "thermal_conductivity": {"method": "Calculated by the harmonic theory of Allen and Feldman, in r²SCAN+rVV10 without spin, by our plane-wave PAW DFT code. That relaxed the cell's atoms again at its volume, to 0.003 eV/Å, and found its force constants by perturbation theory, at 300 eV and Γ. They were interpolated to 4×4×4 wavevectors, with the long-ranged forces of the Born charges. A mode's diffusivity sums its couplings to the others by the heat flux, and we gave that sum's delta function a Gaussian's standard deviation of 0.47 meV, which is four spacings of the lower half of the modes. The modes have Bose–Einstein statistics, and the structure is frozen at every temperature. Anharmonicity, the long free paths of sound waves, any electrons' heat and a film's interfaces are left out.", "known_error": "It usually reads low, and it failed its check on changes. For about 35 chalcogenide glasses and films at room temperature, it gave a median of about 0.75 of the measured value, and 0.6 to 1.15 for eight in ten. Most bulk selenides read about 0.7, as did Ge₂Sb₂Te₅, the best-measured film, while one laboratory's films and two Te-rich glasses mostly read high. It followed the changes among bulk Ge–Ga–Se glasses, but among like tellurides it did worse than assuming none. Other temperatures are unchecked, and many such glasses soften or crystallise below 600 K.", "at_300_k_w_per_m_k": 0.153, "along_x_y_and_z_at_300_k_w_per_m_k": [0.146, 0.153, 0.162], "by_temperature_w_per_m_k": {"100 K": 0.134, "150 K": 0.144, "200 K": 0.149, "250 K": 0.152, "300 K": 0.153, "400 K": 0.155, "500 K": 0.156, "600 K": 0.157}}, "dielectric_response": {"method": "Perturbation theory in r²SCAN+rVV10 by our DFT code, on one shifted k-point, with the ions' part from the harmonic modes at Γ. One soft mode can dominate that part in a cell.", "known_error": "These weren't checked against measurements, and defect levels in a quenched cell's gap can inflate them. In 99 chalcogenide cells the electronic constant was a median 6% above that of a method in VASP, and the static one 9%. In this cell, the program warned that the k-points may be too few for this response.", "electronic_dielectric_constant": 9.87, "static_dielectric_constant": 13.8, "mean_born_charges_e": {"Sb": 0.71, "Se": -1.62, "Si": 1.25, "Te": -1.14}}, "run_times": ["r²SCAN+rVV10 relaxation, perturbation theory with a field and Allen–Feldman sums in our DFT code (103 atoms): 775 s on 16 vCPUs (AMD EPYC)."]}